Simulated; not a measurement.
{"formula": "Fe9Co7", "space_group": "Pm-3m", "property": "surface energy and work function", "of": {"face": "(1 1 1)", "terminations": ["FeCo3, with 4 Fe at 0.82 Å beneath it as cut", "4 Fe, with 4 Co at 0.82 Å beneath it as cut"]}, "method": {"name": "r²SCAN on a slab", "program": "dft", "known_error": "In our r²SCAN tests on four faces of Fe and Ni, work functions were 0.25 to 1.0 eV too low, and Fe's mean surface energy matched measurement; other magnets' are untested."}, "notes": ["The slab was started in the crystal's magnetic order, and no other was tried at the face.", "The surface stress is rough: in our test on one face of a metal, it went from 0.8 to 1.9 N/m with the mesh and the thickness.", "The moments are sizes, for each element's outermost atoms, however deep those lie. Each is within a sphere whose radius is about 0.4 of its atom's shortest bond, so a change in that bond at the face changes the value by that alone.", "The cut breaks 41.2 Fe–Co (2.45 to 2.84 Å), 28.7 Fe–Fe (2.46 to 2.84 Å) and 16.1 Co–Co (2.84 Å) bonds per nm², for the two new faces together.", "The slab's two sides differ, so its energy and stress are their means, and any pair of numbers is in the order of the terminations.", "The slab is bare and stoichiometric. A learned potential (PET-OMat) chose its cut and starting positions, from which r²SCAN relaxed it, with its middle held. A reconstruction may have been missed, and no other thickness was tried.", "The remaining notes are on the crystal's structure and ground state.", "r²SCAN can give a metal moments that are too large, or that the real one lacks, and can choose the wrong order."], "structure": {"cell": {"a": 5.677}, "sites": [["Fe", "1a", 0, 0, 0], ["Fe", "8g", 0.2504, 0.2504, 0.2504], ["Co", "1b", 0.5, 0.5, 0.5], ["Co", "3c", 0, 0.5, 0.5], ["Co", "3d", 0.5, 0, 0]], "relaxed_in": "r²SCAN", "starting_structure": "a calculated one from the Materials Project", "slab": {"atoms": 64, "thickness_A": 13.1, "surface_cell": {"a": 8.03, "b": 8.03, "gamma": 60.0}}}, "values": {"mean_surface_energy_J_per_m2": 2.98, "work_function_eV": [3.88, 4.11], "mean_tensile_surface_stress_averaged_over_directions_N_per_m": 2.2, "outer_atoms_move_out_from_slab_middle_A": [{"Fe": -0.08, "Co": -0.12}, {"Fe": -0.13}], "moment_within_spheres_of_topmost_atoms_μB": [{"Fe": 2.99, "Co": 2.03}, {"Fe": 3.19, "Co": 1.87}], "their_moment_within_spheres_in_the_crystal_μB": [{"Fe": 2.66, "Co": 1.93}, {"Fe": 3.04, "Co": 1.94}]}, "ground_state": {"method": "r²SCAN", "program": "dft", "energy_above_hull_meV_per_atom": 0, "magnetic_order": "ferromagnetic"}, "notes_on_the_results": {"notes": ["Another cut of this face gives 3.08 J/m², as the mean of its two sides."]}, "run_times": {"this_property": ["The learned potential PET-OMat, first guess at the structure, which DFT may not use (16 atoms): 10 s on 4 vCPUs (AMD EPYC).", "The learned potential PET-OMat, screening and relaxations of candidate slabs, 3 runs (at most 96 atoms): from 32 s (1 face) to 73 s (7 faces) on 16 vCPUs (AMD EPYC), summing to 2.3 min.", "r²SCAN relaxation in a fixed cell, 2 runs (spin-polarised, cell with vacuum): 82 s (32 atoms, 49 k-points, 4 steps) and 2.0 min (48 atoms, 35 k-points, 5 steps) on 16 vCPUs.", "r²SCAN single point (48 atoms, 70 k-points, spin-polarised, cell with vacuum): 7 s on one H100 GPU.", "r²SCAN single point, 3 runs (spin-polarised): from 2.2 min (16 atoms, 1,200 k-points) to 3.6 min (16 atoms, 1,190 k-points) on 4 vCPUs (Intel Xeon), summing to 9.2 min.", "r²SCAN relaxation in a fixed cell, 2 runs (64 atoms, 25 k-points, spin-polarised, cell with vacuum): 2.7 min (6 steps) and 5.5 min (5 steps) on 16 vCPUs.", "r²SCAN single point (64 atoms, 49 k-points, spin-polarised, cell with vacuum): 8 s on one H100 GPU.", "r²SCAN single point (16 atoms, 980 k-points, spin-polarised): 2.9 min on 4 vCPUs (AMD EPYC 9R45).", "r²SCAN single point (64 atoms, 49 k-points, spin-polarised, cell with vacuum): 1.9 min on 16 vCPUs (AMD EPYC).", "Together these used 5.0 vCPU-hours and 16 s of an H100.", "These runs were for 4 cuts of its faces together."]}}